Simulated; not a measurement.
{"formula": "Li2O", "space_group": "Pnma", "property": "point defect", "of": {"defect": "Li vacancy", "site": ["Li", "4c", 0.011, 0.25, 0.159]}, "method": {"name": "HSE06 supercell at one k-point, with the atoms held where r²SCAN left them after a search in PBEsol, and corrected for its size", "program": "VASP 6.6.1, with our DFT code for the band gap and the permittivities, and pydefect 0.10.1 for the correction", "known_error": "This sort of defect wasn't checked systematically, but donors' levels deeper than 0.1 eV were 0.3 eV from measured ones on average, and anion vacancies' 0.5 eV; it binds localised holes less deeply than our study in r²SCAN, by up to 2 eV in the widest gaps."}, "notes": ["The remaining notes are on the crystal's structure and ground state.", "The gap in r²SCAN is typically 20 to 30% too narrow, by our tests."], "caution": "Some of these results are doubtful; see the notes after them.", "values": {"host_band_gap_eV": 7.49, "stable_charges": [0, -1], "further_charges_may_be_stable": true, "transition_levels": [{"charges": "0/-1", "above_valence_band_eV": null, "below_conduction_band_eV": null}]}, "structure": {"cell": {"a": 5.054, "b": 3.089, "c": 5.813}, "sites": [["Li", "4c", 0.011, 0.25, 0.159], ["Li", "4c", 0.141, 0.25, 0.5799], ["O", "4c", 0.2541, 0.25, 0.9005]], "relaxed_in": "r²SCAN", "starting_structure": "a calculated one from the Materials Cloud three-dimensional crystals database, as copied in the data set Massive Atomic Diversity"}, "ground_state": {"method": "r²SCAN", "program": "our DFT code", "energy_above_hull_meV_per_atom": 89, "magnetic_order": "none"}, "notes_on_the_results": {"notes": ["Charges from +1 to −1 were calculated, in a supercell of 96 atoms whose images lie 9.9 Å apart. There, at one mean-value k-point, away from Γ, VASP relaxed ten defect structures with PBEsol, and then, with r²SCAN, the best at each charge that the defect held. A relaxation stops, often at its first step in the second functional, once it is predicted to gain under 4 meV more in the first or 8 meV in the second, and that gain is counted. One that runs out of steps may have up to 50 meV left. The size correction (after Kumagai and Oba) uses a static permittivity of 11.6 to 14.8 by axis. Of two sites it is on the one that is lowest at a charge of −1, by 0.08 eV in PBEsol. Its other charges were started only there, and on another site its levels may differ.", "VASP then ran HSE06 on two of the defect's structures and on the perfect cell, with the atoms held. Those are the states that were stable in r²SCAN or might become so, and the hybrid hasn't tested any other charge. The valence-band top is the perfect cell's highest level, moved by r²SCAN's step from its k-point to the true top, and the gap of 7.5 eV is HSE06's by our DFT code.", "As the Fermi level rises through the gap, the defect's charge goes from 0 to −1. (0/−1) isn't settled: at a charge of 0, the study in r²SCAN, with self-interaction taken out, traps its hole, and the hybrid binds it less than that study does, and by under 0.6 eV if at all, on a structure from that study. It isn't known whether the defect can turn positive.", "Counting from the valence-band top, the study from r²SCAN's energies, in the same gap, has (0/−1) at 1.32 eV. That study's energy at a charge of 0 isn't plain r²SCAN's, whose self-interaction tends to spread a carrier. The trapped hole's energy is taken from its orbital, as calculated in the same structure without that carrier.", "At a charge of −1, its 3 nearest O (at first 1.94 to 2.07 Å away) move about 0.15 Å outwards, and its 3 nearest Li (at first 2.30 to 2.33 Å away) move about 0.25 Å inwards.", "With self-interaction taken out, the study in r²SCAN traps a hole 1.32 eV from the valence-band top, at a charge of 0. Methods can differ by half an eV or more on such a carrier, even on one structure.", "These further numbers aren't settled. A state at a charge of 0 isn't counted, since a carrier is bound less than in r²SCAN with its self-interaction taken out. If it is counted, then by HSE06's own states, at 0 and −1, (0/−1) lies 0.55 eV above the valence-band top.", "No starting structure put a second hole into the first one's distortion, so a state with two may lie lower than any here, which would deepen its level or add one.", "HSE06 often makes so wide a gap too narrow, by a few tenths of an eV or, in the widest, by over 2 eV, so levels may lie further from one edge or both than is given, and one just inside the true gap may be missed.", "The remaining notes are on the crystal's structure and ground state.", "The crystal lies 89 meV per atom above another structure of this formula, a measured one (COD 4121514) in space group Fm-3m."]}, "run_times": {"this_property": ["Our DFT code, r²SCAN single point (12 atoms, 108 k-points): 5 s on 4 vCPUs (AMD EPYC).", "Our DFT code, HSE06 single point (12 atoms, 72 k-points): 8 s on 16 vCPUs (AMD EPYC).", "Our DFT code, r²SCAN single point with band energies (12 atoms, 250 k-points, bands at 4 k-points): 6 s on 4 vCPUs (AMD EPYC).", "Our DFT code, r²SCAN DFPT Γ-point phonons, permittivity and Born charges with their ground state (12 atoms, 108 k-points, further k-points of its own for the field's response): 8 s on 16 vCPUs (AMD EPYC).", "pydefect, finite-size charge corrections, 18 runs: 1 to 3 s each on 4 vCPUs (AMD EPYC), summing to 31 s.", "Its runs, timed or not, include those on the perfect crystal, and the semilocal search for the defect's structures."]}}